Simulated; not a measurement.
{"formula": "RhSbS3", "space_group": "Pnma", "property": "point defect", "of": {"defect": "S on Sb's site"}, "method": {"name": "r²SCAN supercell at one k-point, searched from several starting structures in PBEsol, corrected for its size, and set against HSE06's band edges", "program": "VASP 6.6.1, with our DFT code for the band edges and the permittivity, and pydefect 0.10.1 for the correction"}, "notes": ["Charges from +1 to −1 were calculated, in a supercell of 60 atoms whose images lie 9.5 Å apart. There, at one mean-value k-point, away from Γ, VASP relaxed eleven defect structures with PBEsol, and then, with r²SCAN, the best at each charge that the defect held. A relaxation stops, often at its first step in the second functional, once it is predicted to gain under 4 meV more in the first or 8 meV in the second, and that gain is counted. One that runs out of steps may have up to 50 meV left. The size correction (after Kumagai and Oba) uses a static permittivity of 17 to 46 by axis.", "Only the nearest neighbours are listed, so longer bonds may be left out."], "caution": "The crystal's structure or ground state is in some doubt; see the notes after the results.", "values": {"host_band_gap_eV": 1.24, "stable_charges": [1, -1], "transition_levels": [{"charges": "+1/-1", "above_valence_band_eV": 0.26, "below_conduction_band_eV": 0.99}], "formation_energy_with_fermi_level_at_valence_band_top_eV": {"+1": 1.44, "0": 1.92, "-1": 1.95}, "formation_energy_with_fermi_level_in_mid_gap_eV": 1.33, "growth_for_these_energies": {"favours_the_defect": "most", "chemical_potentials_from_elements_at_0_K_eV": {"S": -0.23, "Sb": -0.55}, "in_equilibrium_with": ["the phases into which the crystal would decompose, in its place", "solid RhSbS from the Materials Project", "solid RhS₂ (structure by analogy)"]}, "opposite_growth": {"chemical_potentials_from_elements_at_0_K_eV": {"S": -0.23, "Sb": -0.42}, "in_equilibrium_with": ["the phases into which the crystal would decompose, in its place", "solid RhSbS₄ from Alexandria", "solid RhSbS from the Materials Project", "solid Sb₂S₃ from the Materials Project"], "adds_to_formation_energy_eV": 0.13}, "capture_of_a_carrier": {"charge_before": 1, "captures": "electron", "zero_phonon_line_eV": 0.76, "relaxation_energy_eV": 0.43, "mean_phonon_energy_meV": 15, "huang_rhys_factor": 29.7, "classical_barrier_to_nonradiative_capture_eV": 0.06, "emission_peak_if_radiative_eV": null, "emission_width_at_300_K_eV": null}}, "structure": {"cell": {"a": 8.754, "b": 3.666, "c": 12.498}, "sites": [["Rh", "4c", 0.1637, 0.25, 0.048], ["Sb", "4c", 0.0108, 0.25, 0.6697], ["S", "4c", 0.1745, 0.25, 0.4948], ["S", "4c", 0.2989, 0.25, 0.2109], ["S", "4c", 0.4952, 0.25, 0.6014]], "relaxed_in": "r²SCAN", "starting_structure": "a calculated one from the Alexandria database"}, "ground_state": {"method": "r²SCAN", "program": "our DFT code", "energy_above_hull_meV_per_atom": 12, "magnetic_order": "none"}, "notes_on_the_results": {"notes": ["Aligned by the mean electrostatic potential, HSE06's valence-band top lies 0.34 eV below r²SCAN's, and its conduction-band bottom 0.14 eV above r²SCAN's, whose gap is 0.76 eV with the supercell's settings. These values leave out spin–orbit coupling, which hardly changes the ground state's gap. Unless it is said below, a deep level stays put while those edges move, so its depth changes by that edge's shift.", "The level (+1/−1) takes more than one electron at once (negative U), and there the charge 0 lies 0.23 eV higher.", "At a charge of +1, it has 4 S at 2.14 to 2.68 Å, where Sb had 4 S at 2.53 to 2.86 Å, and lies 0.5 Å off the site. At a charge of −1, it has 2 S at 2.08 to 2.11 Å, where Sb had 4 S at 2.53 to 2.86 Å (of which 2 S are now 3.14 to 3.31 Å away), and lies 0.5 Å off the site.", "These energies put the crystal 12 meV per atom above its competing phases of other formulas, which is within the functional's error, so it is taken as level with them, which narrows the chemical potentials' range or fixes them.", "At a charge of +1 the defect can capture an electron from the conduction-band bottom, which frees 0.76 eV. The atoms then move, by 4.8 amu^½ Å in mass-weighted distance, and give 0.43 eV to phonons, so the emission peaks at 0.32 eV. Of that relaxation, 0.03 eV is the correction for the cell's size, mostly for the ions' polarisation beyond it. The motion and its forces are only those within the cell. By the forces that set off that motion, the phonons' mean energy is 15 meV, and so the Huang–Rhys factor is 30. That makes the band 0.19 eV wide at half its height in the cold, and 0.36 eV at 300 K. The two states' parabolas cross 0.06 eV up, which is the classical barrier to capture without light. Any error in HSE06's gap passes into these energies. This capture is at the level (+1/0), 0.49 eV above the valence-band top and 0.76 eV below the conduction-band bottom. That isn't among the levels above, since the state at a charge of 0 misses being stable by 0.23 eV where it comes nearest. In that state, with one unpaired electron and 57% of the atoms' spin on two S, it has 4 S at 2.11 to 2.99 Å, where Sb had 4 S at 2.53 to 2.86 Å. Stiff modes rule the phonons' mean energy, so the Huang–Rhys factor is a lower bound. By these energies so much of what the capture frees goes to phonons that it would hardly give light, so its peak and width are only for information. In our tests in GaN, this method's emission peaks were 0.15 to 0.9 eV too low.", "The remaining notes are on the crystal's structure and ground state.", "Without spin–orbit coupling, a narrow gap in r²SCAN of a compound of Sb, Te, Hg or Tl can be too wide as well as too narrow."], "on_the_method": {"known_error": "This sort of defect wasn't checked systematically, but donors' levels deeper than 0.1 eV were 0.4 eV from measured ones on average, and anion vacancies' 0.6 eV; formation energies were 0.5 eV off for Schottky and Frenkel pairs, nearly all in halides, and a like calculation of neutral oxygen vacancies was 0.8 eV off."}}, "run_times": {"this_property": ["Our DFT code, r²SCAN single point (20 atoms, 30 k-points): 11 s on 4 vCPUs (Intel Xeon).", "Our DFT code, HSE06 single point with band energies (20 atoms, 48 k-points, bands at 6 k-points): 90 s on 32 vCPUs (AMD EPYC).", "Our DFT code, HSE06 single point (20 atoms, 48 k-points): 70 s on 32 vCPUs (AMD EPYC).", "Our DFT code, r²SCAN single point with band energies (20 atoms, 48 k-points, bands at 4 k-points): 37 s on 4 vCPUs (Intel Xeon).", "Our DFT code, r²SCAN DFPT Γ-point phonons, permittivity and Born charges with their ground state (20 atoms, 60 k-points, further k-points of its own for the field's response): 1.9 min on 16 vCPUs (AMD EPYC).", "pydefect, finite-size charge corrections, 11 runs: 2 to 3 s each on 4 vCPUs, summing to 23 s.", "Its runs, timed or not, include those on the perfect crystal, and any on an element, but not those behind its hull of competing phases."]}}